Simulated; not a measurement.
{"formula": "HgSnI2", "space_group": "R3m", "property": "Mössbauer parameters", "of": {"nucleus": "119Sn"}, "method": {"name": "r²SCAN+rVV10", "program": "dft", "known_error": "In our tests its isomer shifts missed 27 measured ones by 0.12 mm/s on average, and its splittings were typically a quarter off, and too large for tin(II)."}, "notes": ["The parameters are for atoms at rest. Velocities are for the γ ray of 23.87 keV. The splitting has the sign of eQVzz, for the excited level's tabulated quadrupole moment Q of −132 mb (Stone, IAEA, INDC(NDS)-0833, 2021).", "The isomer shift is against CaSnO₃ or SnO₂, from the density at the nucleus by a straight line that is fitted to the measured shifts of 27 sites. How well it ranks similar crystals hasn't been tested.", "Spin–orbit coupling is left out, which can move the gradients at and beside Hg, Sn and I. In our tests it moved some heavy elements' by next to nothing, and Bi's in Bi₂Se₃ by over half.", "The remaining notes are on the crystal's structure and ground state.", "The gap of a halide in r²SCAN+rVV10 is typically 25 to 35% too narrow, by our tests.", "With spin–orbit coupling a gap in r²SCAN+rVV10 is usually too narrow, so it needn't be nearer the real one than the gap without."], "caution": "The crystal's structure or ground state is in some doubt; see the notes after the results.", "structure": {"cell": {"a": 4.398, "c": 28.74}, "sites": [["Hg", "3a", 0, 0, 0], ["Sn", "3a", 0, 0, 0.1669], ["I", "3a", 0, 0, 0.5666], ["I", "3a", 0, 0, 0.7672]], "relaxed_in": "r²SCAN+rVV10", "starting_structure": "a calculated one from the Alexandria database"}, "values": {"sites": {"Sn": {"isomer_shift_mm_per_s": 4.03, "quadrupole_splitting_mm_per_s": -0.05, "Vzz_1e21_V_per_m2": 0.59, "asymmetry": 0, "Vzz_axis": "along c"}}}, "ground_state": {"method": "r²SCAN+rVV10", "program": "dft", "energy_above_hull_meV_per_atom": 94, "magnetic_order": "none"}, "notes_on_the_results": {"notes": ["By Löwdin's projections, Sn's valence shell holds 1.98 s and 1.70 p electrons, of which the p orbital along the axis of Vzz holds 0.56 electrons, and the two across it 0.57 each on average. These counts move charge from anions to cations, so they compare only between sites with like neighbours, and to about 0.03 electron. In our tests an imbalance of under 0.2 electron followed the gradient poorly. In a few test crystals an s electron was worth about +3.6 mm/s of shift, and a p electron −0.4.", "The remaining notes are on the crystal's structure and ground state.", "The crystal's strongest bonds, judged by their lengths, formed layers before its relaxation, and now form a three-dimensional network."]}, "run_times": {"this_property": ["r²SCAN+rVV10 single point with electric field gradients (4 atoms, 338 k-points): 23 s on 4 vCPUs (Intel Xeon).", "r²SCAN+rVV10 single point (4 atoms, 338 k-points): 28 s on 4 vCPUs (Intel Xeon).", "Together these used 3.4 vCPU-minutes."]}}